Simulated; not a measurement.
{"formula": "Y2SnTe", "space_group": "R-3m", "property": "Bader charges", "method": {"name": "r²SCAN+rVV10, with Bader's analysis of the density", "program": "our DFT code", "known_error": "In our tests on over 100 crystals, our DFT code's and VASP's mean charges of an element differed by 0.01 e in the median, and by about 0.3 e at most, in perchlorates, where our DFT code's match a calculation with all the electrons."}, "notes": ["A Bader charge is not an oxidation state: in a salt it's usually smaller, and in an alloy it also counts how the atoms share the space.", "Our own script averages the atoms' charges, and gives any maximum of the density on a bond between two like atoms of a non-metal or metalloid to those atoms.", "Electrons between the atoms, as in an electride, count as an atom's unless the density has a maximum there.", "The values leave out spin–orbit coupling."], "structure": {"cell": {"a": 4.374, "c": 21.61}, "sites": [["Y", "6c", 0, 0, 0.2549], ["Sn", "3a", 0, 0, 0], ["Te", "3b", 0, 0, 0.5]], "relaxed_in": "r²SCAN+rVV10", "starting_structure": "a calculated one from the Alexandria database"}, "values": {"mean_charges_e": {"Y": 1.69, "Sn": -1.95, "Te": -1.43}, "mean_basin_volumes_Å3": {"Y": 17.3, "Sn": 42.4, "Te": 42.3}}, "ground_state": {"method": "r²SCAN+rVV10", "program": "our DFT code", "energy_above_hull_meV_per_atom": 12, "magnetic_order": "none"}, "notes_on_the_results": {"notes": ["The remaining notes are on the crystal's structure and ground state.", "The crystal lies 12 meV per atom above another structure of this formula, one from Alexandria in space group I4_1/amd."]}, "run_times": {"this_property": ["Our DFT code, r²SCAN+rVV10 single point with Bader charges (4 atoms, 2,048 k-points): 19 s on 4 vCPUs (AMD EPYC)."]}}